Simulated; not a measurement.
{"formula": "Sr4Ce3PaN8", "space_group": "R-3m", "property": "plasma frequency and Fermi velocity", "method": {"name": "r²SCAN", "program": "The DFT code and BoltzTraP2 26.3.1", "known_error": "In our tests on 28 metals, its plasma frequencies missed the measured ones by 13% in the median and were mostly too high, most of all in the magnets Fe and FeSn, at 1.7 and 2.6 times the measured."}, "notes": ["BoltzTraP2 interpolated the bands from 231 irreducible k-points. The sums over the Fermi surface are at 300 K, without spin–orbit coupling. The plasma frequency is Drude's, unscreened. All electrons are taken to have one mean free path λ, which isn't calculated. Correlations that make electrons heavier are left out.", "In reality an actinide's 5f bands are much changed by spin–orbit coupling and by correlation, which are left out, so these figures are only a rough guide wherever those bands reach the Fermi level.", "These are the figures of the magnetic order that is given, and can change much with that order.", "Where Ce's 4f states lie at the Fermi level, their correlation can make the real velocity and plasma frequency far lower.", "The remaining notes are on the crystal's structure and ground state.", "Few compounds of Pa have been made, so a missing competing phase is likelier than usual.", "r²SCAN leaves the 4f electron of trivalent Ce at the Fermi level, which can make an insulator a metal. A partly filled 4f shell has several states in r²SCAN, and a calculation can end in one that is up to 0.1 eV per atom above the lowest.", "r²SCAN can give a metal moments that are too large, or that the real one lacks, and can choose the wrong order."], "caution": "The crystal's structure or ground state is in some doubt; see the notes after the results.", "structure": {"cell": {"a": 7.281, "c": 17.975}, "sites": [["Sr", "3a", 0, 0, 0], ["Sr", "9e", 0.5, 0, 0], ["Ce", "9d", 0.5, 0, 0.5], ["Pa", "3b", 0, 0, 0.5], ["N", "6c", 0, 0, 0.2355], ["N", "18h", 0.1592, 0.8408, 0.5687]], "relaxed_in": "r²SCAN", "starting_structure": "a calculated one from the Alexandria database"}, "values": {"plasma_frequency_eV": 0.53, "rms_fermi_velocity_1e5_m_per_s": 0.56, "resistivity_times_mean_free_path_1e-16_ohm_m2": 112, "lowest_plasma_frequency_eV": 0.52, "highest_plasma_frequency_eV": 0.56, "resistivity_times_mean_free_path_along_best_axis_1e-16_ohm_m2": 99.2, "resistivity_times_mean_free_path_along_worst_axis_1e-16_ohm_m2": 120, "spin_polarisation_of_current_percent": 80}, "ground_state": {"method": "r²SCAN", "program": "dft", "energy_above_hull_meV_per_atom": 2, "magnetic_order": "ferromagnetic", "kind_of_order_is_decided_in_this_method": false}, "notes_on_the_results": {"notes": ["The plasma frequency is 0.52 eV in the ab plane and 0.56 along c, with a root mean square of 0.53.", "The resistivity times λ is 120 × 10⁻¹⁶ Ω m² in the ab plane and 99.2 along c, with a harmonic mean of 112.", "The mean plasma frequency is 0.51 eV for the majority spin and 0.17 eV for the minority spin, which add in squares. In these sums the two spins have 0.59 and 0.01 states per eV and atom, with root-mean-square velocities of 0.53 and 1.60 × 10⁵ m/s. With one relaxation time, the current's spin polarisation is 80%, in favour of the majority spin.", "The remaining notes are on the crystal's structure and ground state.", "The magnetic order is undecided, since the lowest states are too close to rank with confidence.", "The ground state's Fermi level lies about 0.1 eV above a gap of about 1.3 eV, with 1 electron between them for every 16 atoms. DFT can miss strong correlation in the 5f bands of protactinium, so the real states at the Fermi level may be quite different."]}, "run_times": {"this_property": ["r²SCAN single point with band energies, 5 runs (16 atoms, 1,024 k-points, spin-polarised): from 68 s (bands at 85 k-points) to 2.4 min (bands at 320 k-points) on 16 vCPUs (Intel Xeon), summing to 8.5 min.", "BoltzTraP2, band interpolation and Boltzmann transport, 3 runs (16 atoms, 9 bands): from 3 s (40 irreducible k-points) to 3 s (231 irreducible k-points) on 4 vCPUs, summing to 9 s.", "Together these used 2.3 vCPU-hours."]}}